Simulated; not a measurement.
{"formula": "Nb2PdSe2S4", "space_group": "C2/m", "property": "one free layer's structure and bands, and the energy to peel it off the crystal", "method": {"name": "r²SCAN+rVV10", "program": "dft", "known_error": "In our tests its exfoliation energies lay within the wide scatter of measurements for three crystals and 35% under the one measurement for a fourth, and of gapless layers only graphene has been compared, whose work function it put 0.3 eV too low."}, "notes": ["The layer's values leave out spin–orbit coupling.", "The shortest contact between the crystal's layers is S–S.", "The layer was relaxed with about 14 Å of vacuum between its images, keeping its symmetry, and wasn't tested for distortions or unstable vibrations. Its cell is converged to about 0.3% by its stress, with any steps made between relaxations in fixed cells.", "The space group and the ground state are the bulk crystal's, as are the sizes of the errors in the later notes, though their warnings about the method hold for the layer too."], "caution": "Some of these results are doubtful; see the notes after them.", "structure": {"free_layer": {"layer_group_in_its_standard_setting": "c2/m11", "cell": {"a": 3.31, "b": 9.357, "gamma": 100.19}, "columns": ["element", "x", "y", "height_Å"], "atoms": [["Pd", 0.0, 0.0, 0.0], ["Nb", 0.3492, 0.6983, -0.422], ["Nb", 0.6508, 0.3017, 0.422], ["Se", 0.1072, 0.2145, -1.452], ["Se", 0.8928, 0.7855, 1.452], ["S", 0.9177, 0.8355, -1.769], ["S", 0.7586, 0.5172, -1.263], ["S", 0.2414, 0.4828, 1.263], ["S", 0.0823, 0.1646, 1.769]], "relaxed_in": "r²SCAN+rVV10"}, "bulk_crystal": {"cell": {"a": 12.221, "b": 3.307, "c": 9.982, "beta": 115}, "sites": [["Pd", "2a", 0, 0, 0], ["Nb", "4i", 0.3183, 0, 0.707], ["Se", "4i", 0.0026, 0, 0.2473], ["S", "4i", 0.2097, 0, 0.1251], ["S", "4i", 0.3334, 0, 0.4544]], "relaxed_in": "r²SCAN+rVV10", "starting_structure": "a calculated one from the Open Quantum Materials Database"}}, "values": {"exfoliation_energy_meV_per_Å2": 23.0, "exfoliation_energy_meV_per_atom": 78, "layer_band_gap_eV": 0.0, "layer_states_at_fermi_level_per_eV_per_atom": 0.16, "layer_band_overlap_eV": 0.58, "layer_work_function_eV": 5.49, "layer_magnetic_order": "none", "layer_thickness_between_outermost_nuclei_Å": 3.54, "layer_strain_when_freed_percent": {"least": -0.4, "greatest": 0.1}, "layer_spacing_in_the_crystal_Å": 5.98, "shortest_contact_between_layers_Å": 3.47}, "ground_state": {"method": "r²SCAN+rVV10", "program": "dft", "energy_above_hull_meV_per_atom": 0, "magnetic_order": "none"}, "notes_on_the_results": {"notes": ["The layer's bands overlap only slightly, and the method makes gaps too narrow, so the real layer may have one."]}, "run_times": {"this_property": ["r²SCAN+rVV10 single point, 14 runs (9 atoms): from 14 s (102 k-points, cell with vacuum) to 96 s (1,122 k-points) on 16 vCPUs (AMD EPYC), summing to 7.6 min.", "r²SCAN+rVV10 relaxation in a fixed cell, 4 runs (9 atoms, 102 k-points, cell with vacuum): from 16 s to 20 s (both of those: 5 steps) on 16 vCPUs (AMD EPYC), summing to 70 s.", "r²SCAN+rVV10 single point with band energies, 3 runs (9 atoms, 102 k-points, cell with vacuum): from 14 s (bands at 25 k-points) to 21 s (bands at 114 k-points) on 16 vCPUs (AMD EPYC), summing to 49 s.", "Together these used 2.5 vCPU-hours."]}}